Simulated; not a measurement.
{"formula": "FrPd2S3", "space_group": "R-3m", "property": "electric field gradients and quadrupole couplings", "method": {"name": "r²SCAN+rVV10", "program": "dft", "known_error": "In our tests on 74 crystals, 83 quadrupole couplings of various elements lay typically 10% from the measured ones, and within 25% four times in five, though small ones can be far off."}, "notes": ["The gradients are for atoms at rest. Vzz is the tensor's principal value of largest size. A coupling is the size of eQVzz/h, for the isotope's tabulated quadrupole moment Q (Stone, IAEA, INDC(NDS)-0833, 2021). A site's number counts its element's sites in the structure's order.", "We haven't compared a gradient at Fr with measurement, so the known error doesn't cover it.", "The values leave out spin–orbit coupling.", "The remaining notes are on the crystal's structure and ground state.", "Nearly all the compounds of Fr from which the hull is built are copies of like elements' compounds, so a missing competing phase is likelier than usual.", "The gap in r²SCAN+rVV10 is typically 20 to 30% too narrow, by our tests."], "caution": "Some of these results are doubtful; see the notes after them.", "values": {"sites": {"Fr": {"Vzz_1e21_V_per_m2": -16.9, "asymmetry": 0.0}, "Pd1": {"Vzz_1e21_V_per_m2": null}, "Pd2": {"Vzz_1e21_V_per_m2": null}, "S": {"Vzz_1e21_V_per_m2": -4.09, "asymmetry": 0.76, "Vzz_axis": "at 50° to its shortest bond (to Pd)", "isotope": "33S", "quadrupole_coupling_size_MHz": 6.86, "highest_NQR_line_MHz": 3.75}}}, "structure": {"cell": {"a": 6.993, "c": 21.618}, "sites": [["Fr", "6c", 0, 0, 0.1956], ["Pd", "3a", 0, 0, 0], ["Pd", "9e", 0.5, 0, 0], ["S", "18h", 0.1631, 0.8369, 0.6101]], "relaxed_in": "r²SCAN+rVV10", "starting_structure": "a guess, made by putting other elements into another crystal's structure, with its cell estimated from like compounds, by learned potentials and a fit to DFT's volumes"}, "ground_state": {"method": "r²SCAN+rVV10", "program": "dft", "energy_above_hull_meV_per_atom": 4, "magnetic_order": "none"}, "notes_on_the_results": {"notes": ["In 10²¹ V/m², Vzz comes out as +2.86 (asymmetry 0.00) at Pd1 and −1.68 (asymmetry 0.69) at Pd2. That isn't given as a value, since it's what is left of large parts that cancel, on which our codes have disagreed.", "By Löwdin's projections, S's p orbital along the axis of Vzz holds 1.63 electrons, and the two across it 1.50 each on average. These counts move charge from anions to cations, so they compare only between sites with like neighbours, and to about 0.03 electron. In our tests an imbalance of under 0.2 electron followed the gradient poorly."]}, "run_times": {"this_property": ["r²SCAN+rVV10 single point with electric field gradients (12 atoms, 162 k-points): 50 s on 4 vCPUs (Intel Xeon).", "r²SCAN+rVV10 single point (12 atoms, 162 k-points): 54 s on 4 vCPUs (Intel Xeon).", "Together these used 6.9 vCPU-minutes."]}}